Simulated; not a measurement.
{"formula": "LaBiCu2O2Se2", "space_group": "P4mm", "property": "point defect", "of": {"defect": "N on O's site"}, "method": {"name": "r²SCAN supercell at one k-point, searched from several starting structures in PBEsol, relaxed in VASP, given its energies by single points in our DFT code, corrected for its size, and set against HSE06's band edges", "program": "VASP 6.6.1 for the supercells' structures, with our DFT code for their energies, our DFT code for the band edges and the permittivity, and pydefect 0.10.1 for the correction", "known_error": "Twenty-four acceptors' levels were 0.26 eV from measured ones on average, and mostly too deep; formation energies were 0.5 eV off for Schottky and Frenkel pairs, nearly all in halides, and a like calculation of neutral oxygen vacancies was 0.8 eV off. All those tests but the oxygen vacancies' had VASP's energies for the supercells, and not our DFT code's. The cells weren't relaxed again in our DFT code, which would usually change the energies only slightly."}, "notes": ["N₂ and O₂ are taken as no richer than at 1000 K and 1 bar, and all else is at 0 K.", "Only the nearest neighbours are listed, so longer bonds may be left out.", "The remaining notes are on the crystal's structure and ground state.", "r²SCAN binds monovalent Cu in oxides too weakly against divalent Cu and the metal, by about 0.1 eV for each Cu atom in our test against measurement. So it makes Cu₂O unstable against CuO and Cu, though the real one is stable.", "The ground state's two gaps alone don't show whether spin–orbit coupling has inverted the bands.", "r²SCAN puts Cu's and Ag's filled d levels too high, so such a compound's gap is typically 0.6 to 1.1 eV too narrow, and can close.", "With spin–orbit coupling a gap in r²SCAN is usually too narrow, unless the bands are inverted, so it needn't be nearer the real one than the gap without."], "caution": "Some of these results are doubtful; see the notes after them.", "values": {"host_band_gap_eV": 1.01, "stable_charges": [0, -1], "transition_levels": [{"charges": "0/-1", "above_valence_band_eV": 0.01, "below_conduction_band_eV": 1.0, "kind": "shallow acceptor"}], "formation_energy_with_fermi_level_at_valence_band_top_eV": {"0": 3.35, "-1": 3.36}, "formation_energy_with_fermi_level_in_mid_gap_eV": 2.85, "growth_for_these_energies": {"favours_the_defect": "most", "chemical_potentials_from_elements_at_0_K_eV": {"N": -1.03, "O": -2.09}, "in_equilibrium_with": ["the phases into which the crystal would decompose, in its place", "elemental Cu", "N₂ gas at 1000 K and 1 bar", "solid BiCuOSe from the Materials Project", "solid Bi₂Se₃ from the Materials Project", "solid Bi₂O₂Se from the Materials Project"]}}, "structure": {"cell": {"a": 3.994, "c": 8.902}, "sites": [["La", "1a", 0, 0, 0], ["Bi", "1b", 0.5, 0.5, 0.2795], ["Cu", "2c", 0.5, 0, 0.6483], ["O", "2c", 0.5, 0, 0.1498], ["Se", "1a", 0, 0, 0.4843], ["Se", "1b", 0.5, 0.5, 0.8223]], "relaxed_in": "r²SCAN", "starting_structure": "a calculated one from the Open Quantum Materials Database"}, "ground_state": {"method": "r²SCAN", "program": "our DFT code", "energy_above_hull_meV_per_atom": 8, "magnetic_order": "none"}, "notes_on_the_results": {"notes": ["Charges from +1 to −1 were calculated, in a supercell of 64 atoms whose images lie 11.3 Å apart. There, at one mean-value k-point, away from Γ, VASP relaxed ten defect structures with PBEsol, and then, with r²SCAN, the best at each charge that the defect held. A relaxation stops, often at its first step in the second functional, once it is predicted to gain under 4 meV more in the first or 8 meV in the second, and that gain is counted. One that runs out of steps may have up to 50 meV left. The size correction (after Kumagai and Oba) uses a static permittivity of 23 to 63 by axis, from our DFT code's perturbation theory with r²SCAN. That functional gives this crystal a direct gap of only 0.48 eV, so the permittivity is a rough one, from a coarse k-mesh that avoids the points of high symmetry.", "Aligned by the mean electrostatic potential, HSE06's valence-band top lies 0.57 eV below r²SCAN's, and its conduction-band bottom 0.03 eV above r²SCAN's, whose gap is 0.41 eV with the supercell's settings. These values leave out spin–orbit coupling, which narrows the ground state's gap by 0.22 eV. Unless it is said below, a deep level stays put while those edges move, so its depth changes by that edge's shift.", "The formation energies and levels are from single points in our DFT code with r²SCAN, at the same k-point, on the structures that VASP relaxed: the perfect cell's and the defect's at charges of +1, 0 and −1. The elements' energies are our DFT code's too, as the chemical potentials are. The structures, the spins, the orbitals that decide which states count and the band masses are VASP's. So are r²SCAN's own gap and band edges above.", "The level (0/−1) is shallow: no deeper state of its hole was found by a search that began in PBEsol, and a hydrogen-like model with a calculated band mass of 1.5 free-electron masses binds it by roughly 0.01 eV.", "At a charge of −1, it has 2 Bi at 2.21 Å and 2 La at 2.38 Å, where O had 2 Bi at 2.31 Å and 2 La at 2.40 Å.", "These energies put the crystal 8 meV per atom above its competing phases of other formulas, which is within the functional's error, so it is taken as level with them, which narrows the chemical potentials' range or fixes them.", "With the Fermi level at the valence-band top, the formation energy is 4.93 eV at a charge of +1. By these runs that charge is never stable, and in a larger cell the defect may not keep it."]}, "run_times": {"this_property": ["Our DFT code, r²SCAN single point, 2 runs (8 atoms): 7 s (64 k-points) and 7 s (294 k-points) on 4 vCPUs (AMD EPYC).", "Our DFT code, HSE06 single point with band energies (8 atoms, 147 k-points, bands at 1 k-point): 56 s on 16 vCPUs (AMD EPYC).", "Our DFT code, r²SCAN single point with band energies (8 atoms, 128 k-points, bands at 4 k-points): 9 s on 4 vCPUs (AMD EPYC).", "Our DFT code, r²SCAN DFPT permittivity and Born charges with their ground state (8 atoms, 64 k-points): 4.7 min on 4 vCPUs (AMD EPYC).", "Our DFT code, r²SCAN DFPT Γ-point phonons with their ground state (8 atoms, 64 k-points): 21 min on 4 vCPUs (AMD EPYC).", "pydefect, finite-size charge corrections, 9 runs: 2 to 3 s each on 4 vCPUs (AMD EPYC), summing to 20 s.", "Our DFT code, r²SCAN single point, 4 runs (64 atoms, 1 k-point): from 34 s to 71 s (spin-polarised) on 4 vCPUs (Intel Xeon), summing to 3.0 min.", "Its runs, timed or not, include those on the perfect crystal, and any on an element, but not those behind its hull of competing phases."]}}